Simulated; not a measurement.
{"formula": "CePt5Sb", "space_group": "P-1", "property": "a calculation that gave no result", "of": {"calculation": "magnetocrystalline anisotropy", "settings": {"functional": "r2SCAN", "self-consistent": false}}, "method": {"name": "magnetocrystalline anisotropy, for the crystal as relaxed in r²SCAN", "program": "dft"}, "notes": ["The remaining notes are on the crystal's structure and ground state.", "r²SCAN leaves the 4f electron of trivalent Ce at the Fermi level, which can make an insulator a metal. A partly filled 4f shell has several states in r²SCAN, and a calculation can end in one that is up to 0.1 eV per atom above the lowest.", "r²SCAN can give a metal moments that are too large, or that the real one lacks, and can choose the wrong order."], "caution": "The crystal's structure or ground state is in some doubt; see the notes after the results.", "structure": {"cell": {"a": 5.363, "b": 5.371, "c": 10.805, "alpha": 103.39, "beta": 90.86, "gamma": 119.68}, "sites": [["Ce", "1a", 0, 0, 0], ["Ce", "1f", 0.5, 0, 0.5], ["Pt", "2i", 0.0184, 0.1391, 0.721], ["Pt", "2i", 0.125, 0.6949, 0.7238], ["Pt", "2i", 0.1588, 0.3309, 0.498], ["Pt", "2i", 0.33, 0.6175, 0.9404], ["Pt", "2i", 0.4256, 0.4116, 0.2834], ["Sb", "2i", 0.3955, 0.7947, 0.1833]], "relaxed_in": "r²SCAN", "starting_structure": "a measured one from the Crystallography Open Database"}, "ground_state": {"method": "r²SCAN", "program": "dft", "energy_above_hull_meV_per_atom": 0, "magnetic_order": "antiferromagnetic", "kind_of_order_is_decided_in_this_method": false}, "notes_on_the_results": {"notes": ["The anisotropy is not settled, since the spins' response to spin–orbit coupling could not be solved.", "The remaining notes are on the crystal's structure and ground state.", "The crystal's relaxation began in space group R-3 with 14 atoms in the primitive cell, and didn't keep that symmetry.", "The magnetic order is undecided, since the lowest states are too close to rank with confidence."]}, "run_times": {"this_calculation": ["r²SCAN single point with force-theorem magnetic anisotropy, with its SCF unconverged (28 atoms, 72 k-points, spin-polarised): 5.5 min on 16 vCPUs (AMD EPYC).", "r²SCAN single point with force-theorem magnetic anisotropy, stopped by an error (28 atoms, 72 k-points, spin-polarised): 23 min on 32 vCPUs (AMD EPYC).", "Together these used 14 vCPU-hours."]}}